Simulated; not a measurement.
{"formula": "Ca6Pd5", "space_group": "Immm", "property": "orbital make-up of the electronic states", "method": {"name": "r²SCAN, with Löwdin's projections of the states", "program": "our DFT code", "known_error": "In our tests on 61 crystals, our DFT code and VASP agreed within 0.05 eV on a centre and 1 point on a share nine times in ten, but another choice of orbitals often changes a share by 10 to 60% of itself, and typically moves a centre by 0.1 eV, or by 0.3 for an early metal's d and 0.7 for a metal's p."}, "notes": ["Our DFT code projects the states on free atoms' orbitals, made orthogonal by Löwdin's method, and our own script averages over energy, so counts and shares are approximate.", "A shell's centre is the mean energy of the middle 80% of its filled states, over all its element's atoms, and its marks are the means around their 10% and 90% points. Its count includes its share of the bonds, so a formally empty shell has one too.", "Energies are from the Fermi level, and states are counted down to −12 eV. A shell may have gaps between its marks, so its centre is a mean and needn't be a level. Weight in a distant band can pull a mark far out, and the centre too.", "Densities of states are of both spins, and are converged to about 5%, except beside narrow peaks and in dips. Those at the Fermi level are averaged over about 0.1 eV, so beside a steep edge they take in its tail.", "The empty d shell of Ca is projected on for the shares, and not for the counts.", "The d shell of Ca is wide enough to take in part of the neighbours' states, so its weight at the Fermi level can be too high."], "caution": "Some of these results are doubtful; see the notes after them.", "structure": {"cell": {"a": 4.956, "b": 7.033, "c": 14.875}, "sites": [["Ca", "4g", 0, 0.2486, 0], ["Ca", "8l", 0, 0.2505, 0.3322], ["Pd", "2b", 0, 0.5, 0.5], ["Pd", "4i", 0, 0, 0.1654], ["Pd", "4j", 0.5, 0, 0.3305]], "relaxed_in": "r²SCAN", "starting_structure": "a calculated one from the Alexandria database"}, "values": {"filled_shells": {"Pd 4d": {"electrons_per_atom": 9.7, "centre_eV": -2.77, "lower_mark_eV": -3.3, "upper_mark_eV": -2.1}}, "states_at_the_fermi_level_per_eV_per_atom": 0.36, "mean_states_per_eV_per_atom_in_ranges_from_the_fermi_level": {"−1.5 to 0 eV": 0.38, "−0.3 to 0 eV": 0.38, "0 to 0.3 eV": 0.3, "0 to 1.5 eV": 0.54}, "shares_at_the_fermi_level_percent": {"Ca 3d": 47, "Pd 4d": 12, "the rest": 41}, "states_at_the_fermi_level_per_eV_per_atom_of_its_element": {"Ca 3d": 0.31, "Pd 4d": 0.097}}, "ground_state": {"method": "r²SCAN", "program": "our DFT code", "energy_above_hull_meV_per_atom": 28, "magnetic_order": "none"}, "notes_on_the_results": {"notes": ["Within 1.5 eV of the Fermi level the density of states, per eV and atom and averaged over about 0.1 eV, is highest (0.76) at +1.40 eV. Within 1.5 eV of the Fermi level it is lowest (0.29) at +0.15 eV.", "The rest of the states lies in shells that aren't named, such as most elements' outer s, or in no orbital, as between the atoms. At the Fermi level it is so large that the named shells are a poor description. Most metals' empty p shells aren't projected on, so their neighbours' counts and shares take in part of that weight."]}, "run_times": {"this_property": ["Our DFT code, r²SCAN single point with density of states, 2 runs (11 atoms, 8×8×8 k-mesh, 14×14×14 k-mesh for the density of states): 47 to 53 s each on 16 vCPUs (AMD EPYC).", "Of these, the runs added for the analysis of the shells (methods run: r²SCAN) used 13 vCPU-minutes.", "Of these, the runs added for the analysis of the Fermi level (methods run: r²SCAN) used 14 vCPU-minutes.", "A calculation may also rest on runs that weren't added for it."]}}